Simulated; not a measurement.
{"formula": "KCeCoF6", "space_group": "P-31c", "property": "magnetic ordering temperature, exchange couplings and magnons", "method": {"name": "r²SCAN+U (U = 1 eV on Ce and 2.3 eV on Co) fit to collinear orders' energies, with a classical Monte Carlo", "program": "The DFT code and UppASD 6.0.2", "known_error": "On oxides and fluorides with a U it was mostly too low, and came within a quarter of the measured ordering temperature for 7 of 9 in our first test but only 1 of 11 in a second, where it gave 0.1 to 2 times the measured one, and it was far too high for a ferromagnetic iodide."}, "notes": ["These values belong to the calculated collinear order, which may well not be the real one, and another order would have others.", "The couplings are from the energies of collinear orders, with the relaxed crystal held. 12 runs were made, in cells of up to 36 atoms. The k-meshes have 16 to 48 points.", "The Curie–Weiss temperature is much rougher than an ordering temperature, and can have the wrong sign where couplings compete.", "With a U the couplings and magnons may still be too strong. Classical spins order too low, which can hide that in the temperature.", "The remaining notes are on the crystal's structure and ground state.", "In our tests on five chlorides and bromides, the gap in r²SCAN with a U was up to 1.5 eV too narrow. We have tested no fluoride, whose gap may be several eV too narrow.", "r²SCAN+U can choose the wrong magnetic order, or give one to a crystal that really has none."], "caution": "Some of these results are doubtful; see the notes after them.", "structure": {"cell": {"a": 5.913, "c": 10.513}, "sites": [["K", "2b", 0, 0, 0], ["Ce", "2c", "1/3", "2/3", 0.25], ["Co", "2d", "2/3", "1/3", 0.25], ["F", "12i", 0.0325, 0.3818, 0.6449]], "relaxed_in": "r²SCAN+U (U = 1 eV on Ce and 2.3 eV on Co)", "starting_structure": "a calculated one from the Alexandria database"}, "values": {"curie_temperature_K": null}, "ground_state": {"method": "r²SCAN+U", "program": "dft", "energy_above_hull_meV_per_atom": 136, "magnetic_order": "ferromagnetic", "kind_of_order_is_decided_in_this_method": false}, "notes_on_the_results": {"notes": ["Because of the f moments of Ce, none of the figures below is given as a value.", "They are fitted to E = −Σ J e·e over pairs of unit vectors, so a positive J favours parallel spins. There are 7 couplings, out to 6.8 Å, which take in those of longer bonds. Of the couplings, 4 are too small to tell from none, and taken as none. The fit misses the energies by 0.00 meV per spin, where those energies span 0.23 meV per spin. The spins are Ce 1.0 and Co 3.0 μB, by the orders' net moments. Spin–orbit coupling is left out, and the functional describes the f moments of Ce badly, so what follows may be far from the truth.", "The chief couplings in meV, each with the first atom's number of such neighbours: Ce–Co +0.07 (3 at 3.41 Å), +0.01 (2 at 5.26 Å); Co–Co 0.00 (6 at 6.27 Å).", "All of one atom's couplings add up to: Ce +0.22, Co +0.24 meV.", "In the model this order is stable against every small turn, so no spiral, canting or other order lies lower.", "In a classical Monte Carlo (UppASD) it orders at 0.52 K, against 0.90 K in mean field. The Curie–Weiss temperature is +0.58 K for these classical spins.", "Magnons, by UppASD's linear spin-wave theory without anisotropy: their band is 0.60 meV wide, and the stiffness D of ħω = Dq² is 0.48 meV Å², the geometric mean of three principal values that run from 0.26 to 0.64. That is an exchange stiffness A of 0.00 pJ/m.", "With the same couplings, quantum spins that all had one S would have mean-field and Curie–Weiss temperatures (S + 1)/S times as large as these classical ones. But the model's moments differ in size, and if the real spins do too, no such factor holds.", "The remaining notes are on the crystal's structure and ground state.", "The magnetic order is undecided, since the lowest states are too close to rank with confidence."]}, "run_times": {"this_property": ["r²SCAN+U single point, 5 runs (18 atoms, 48 k-points, spin-polarised): 48 to 74 s each on 4 vCPUs (Intel Xeon), summing to 5.0 min.", "r²SCAN+U single point, 7 runs (36 atoms, 16 k-points, spin-polarised): 30 to 63 s each on 16 vCPUs, summing to 5.1 min.", "UppASD, classical Heisenberg Monte Carlo temperature scan with the model's ground state and spin waves (4 spins and 16 couplings per cell, supercells of some thousands of spins): 14 s on 16 vCPUs (Intel Xeon).", "Together these used 1.7 vCPU-hours."]}}